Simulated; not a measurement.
{"material": "amorphous La₀.₈Si₀.₂O₀.₉₇N₀.₄₂ on monolayer MoS₂", "family": "amorphous insulators on monolayer channels", "design": {"channel": "MoS2", "host": "La", "guest": "Si", "share": 0.2, "nitrogen": 0.3}, "what": "one cell of amorphous La₀.₈Si₀.₂O₀.₉₇N₀.₄₂", "formula": "La33N17O40Si8", "method": "Quenched from the melt with the learned potential PET-MAD, which also gave the vibrations, and relaxed with its cell in r²SCAN (our DFT code). The gap with vibrations is from one snapshot, so its difference from the gap at rest is noisy. A gap is at Γ. It passes over one filled level for every 20 anions, and up to as many empty ones that are spread over fewer than ten atoms. The optical permittivity is from r²SCAN in VASP.", "check_against_measurements": {"summary": "This method failed its check, against 20 barriers for holes by photoemission on MoS₂ and WS₂ of one or more layers. A change of insulator was 1.31 eV off (root mean square), where 0.5 was allowed and predicting no change gives 1.28. The values were 1.0 eV off, and the worst, one each of TiO₂ and ZnO, 2.5 eV. Three changes of channel on silica were 0.95 eV off, against 0.57. Six conduction edges by internal photoemission were from 0.4 eV too low to 1.4 eV too high. These figures are from before hydrogen was tethered to the anions in the melt. The channel's gap, which the barrier for electrons subtracts, is unchecked, as are the density, the permittivity and the bonds.", "properties": {}}, "caveats": ["By our own rule, a cell is partly crystallised if its cations' strongest Bragg peak is over half a perfect crystal's. Glassy ones have 0.15 to 0.4 of it, and some lie between.", "The hybrid's gaps of these glasses can miss those of real films by about 2 eV either way. Silica's is 9.9 eV against a measured 8.9 (Afanas'ev and Stesmans, 2000)."], "quench_ps": 14.1, "partly_crystallised": false, "density_g_cm3": 5.751, "optical_permittivity_zz": 4.695, "gap_ev": {"r2scan": 2.82, "hse06": 3.564, "dielectric_dependent_pbe0": 4.025, "dielectric_dependent_pbe0_with_vibrations": 3.894}, "cations": {"La": {"anions_around": 6.303, "median_bond_angstrom": 2.509}, "Si": {"anions_around": 4.0, "median_bond_angstrom": 1.683}}, "largest_force_left_ev_angstrom": 0.019, "structure_from_learned_potential": {"lattice_angstrom": [[11.771, 0.0, 0.0], [0.0, 11.771, 0.0], [0.0, 0.0, 11.771]], "sites_fractional": [["La", 0.5204, 0.2236, 0.8551], ["O", 0.6194, 0.3945, 0.8306], ["N", 0.2483, 0.9527, 0.0808], ["Si", 0.5034, 0.6578, 0.4723], ["La", 0.8539, 0.1959, 0.5073], ["La", 0.3493, 0.2279, 0.1106], ["La", 0.2813, 0.4674, 0.5376], ["La", 0.4917, 0.2382, 0.3911], ["O", 0.9186, 0.1813, 0.0069], ["N", 0.572, 0.5592, 0.388], ["N", 0.4936, 0.0568, 0.9986], ["La", 0.9863, 0.9587, 0.3551], ["N", 0.564, 0.7908, 0.4464], ["Si", 0.3669, 0.2413, 0.6312], ["N", 0.9602, 0.1528, 0.3418], ["La", 0.3387, 0.9283, 0.2443], ["La", 0.2627, 0.0005, 0.5489], ["O", 0.206, 0.165, 0.9177], ["La", 0.8249, 0.6883, 0.8463], ["Si", 0.8078, 0.5011, 0.119], ["N", 0.3013, 0.2335, 0.5027], ["O", 0.9415, 0.9698, 0.1509], ["Si", 0.7471, 0.1554, 0.7356], ["O", 0.7003, 0.4451, 0.0522], ["Si", 0.5256, 0.1174, 0.6165], ["La", 0.9014, 0.9142, 0.6559], ["O", 0.5456, 0.9041, 0.1757], ["O", 0.3425, 0.5712, 0.8617], ["La", 0.2361, 0.4105, 0.8972], ["La", 0.1371, 0.2418, 0.3853], ["La", 0.5635, 0.8138, 0.97], ["O", 0.2936, 0.7393, 0.2372], ["Si", 0.093, 0.7348, 0.6167], ["O", 0.158, 0.2524, 0.1787], ["La", 0.8209, 0.0018, 0.9629], ["La", 0.824, 0.6872, 0.4619], ["O", 0.017, 0.7723, 0.9705], ["La", 0.1647, 0.6796, 0.3837], ["O", 0.0244, 0.3587, 0.8104], ["N", 0.1459, 0.5958, 0.6104], ["La", 0.836, 0.1891, 0.1946], ["O", 0.5017, 0.0547, 0.4921], ["O", 0.7673, 0.2842, 0.6842], ["O", 0.83, 0.9957, 0.4816], ["O", 0.4225, 0.3472, 0.2498], ["La", 0.5232, 0.5124, 0.9571], ["La", 0.9015, 0.7581, 0.1452], ["O", 0.8993, 0.545, 0.0249], ["O", 0.1933, 0.0109, 0.3624], ["N", 0.0093, 0.7715, 0.4999], ["Si", 0.5555, 0.0381, 0.1262], ["O", 0.4979, 0.6593, 0.0959], ["La", 0.6202, 0.7146, 0.2423], ["O", 0.2145, 0.8116, 0.6019], ["La", 0.9789, 0.4618, 0.6432], ["La", 0.0764, 0.4559, 0.1831], ["N", 0.1851, 0.472, 0.36], ["N", 0.3954, 0.1074, 0.6958], ["O", 0.4831, 0.1029, 0.2302], ["O", 0.4492, 0.8481, 0.8058], ["N", 0.513, 0.2676, 0.6058], ["O", 0.7605, 0.8899, 0.816], ["O", 0.2114, 0.8177, 0.8669], ["O", 0.6915, 0.0639, 0.1355], ["O", 0.6208, 0.6689, 0.8463], ["La", 0.2051, 0.7151, 0.0597], ["O", 0.8155, 0.4762, 0.5093], ["La", 0.6124, 0.8241, 0.6734], ["La", 0.8294, 0.3554, 0.8984], ["O", 0.8652, 0.3889, 0.1867], ["La", 0.6584, 0.9623, 0.3828], ["N", 0.6519, 0.0721, 0.6679], ["La", 0.0921, 0.0857, 0.073], ["O", 0.0884, 0.042, 0.607], ["O", 0.7927, 0.8297, 0.3124], ["O", 0.7207, 0.1696, 0.8718], ["La", 0.6574, 0.4717, 0.6614], ["O", 0.5067, 0.6319, 0.6129], ["O", 0.7034, 0.2301, 0.3649], ["La", 0.3223, 0.9934, 0.8953], ["O", 0.8263, 0.5049, 0.7669], ["N", 0.7773, 0.7325, 0.6383], ["O", 0.8771, 0.1056, 0.7264], ["N", 0.2313, 0.5145, 0.0851], ["Si", 0.0726, 0.8357, 0.8589], ["N", 0.0236, 0.7686, 0.7412], ["N", 0.4115, 0.3403, 0.9681], ["La", 0.0722, 0.1728, 0.7559], ["O", 0.0247, 0.2904, 0.5621], ["N", 0.7808, 0.5937, 0.2252], ["La", 0.3706, 0.5331, 0.2389], ["O", 0.3046, 0.3367, 0.7114], ["O", 0.0652, 0.666, 0.2115], ["La", 0.3348, 0.7033, 0.7304], ["O", 0.7477, 0.7995, 0.0313], ["O", 0.365, 0.6346, 0.4446], ["La", 0.72, 0.4359, 0.346], ["O", 0.0334, 0.9703, 0.8663]]}, "structure_after_r2scan": {"lattice_angstrom": [[11.687, -0.074, -0.127], [-0.074, 11.798, 0.098], [-0.127, 0.098, 11.912]], "sites_fractional": [["La", 0.5263, 0.2224, 0.8472], ["O", 0.6299, 0.3963, 0.8413], ["N", 0.2511, 0.9534, 0.0797], ["Si", 0.4986, 0.6763, 0.4745], ["La", 0.8461, 0.1883, 0.5072], ["La", 0.3602, 0.2325, 0.1063], ["La", 0.2801, 0.4751, 0.5407], ["La", 0.4793, 0.2333, 0.3852], ["O", 0.9184, 0.189, 0.0248], ["N", 0.5521, 0.5735, 0.3892], ["N", 0.4897, 0.0709, 0.9946], ["La", 0.9726, 0.9539, 0.3496], ["N", 0.5633, 0.8048, 0.4395], ["Si", 0.3504, 0.2285, 0.617], ["N", 0.9489, 0.148, 0.3409], ["La", 0.3417, 0.9255, 0.2425], ["La", 0.2512, 0.9918, 0.5413], ["O", 0.2028, 0.1625, 0.9161], ["La", 0.8298, 0.7001, 0.8467], ["Si", 0.8131, 0.4847, 0.1402], ["N", 0.2875, 0.2046, 0.487], ["O", 0.9497, 0.9545, 0.1431], ["Si", 0.7554, 0.1657, 0.7383], ["O", 0.7238, 0.3959, 0.0774], ["Si", 0.5227, 0.1243, 0.6136], ["La", 0.9165, 0.9208, 0.6592], ["O", 0.5432, 0.9028, 0.1589], ["O", 0.3659, 0.5515, 0.8359], ["La", 0.2419, 0.4126, 0.8883], ["La", 0.1216, 0.259, 0.3858], ["La", 0.5661, 0.8044, 0.9618], ["O", 0.3089, 0.7346, 0.2363], ["Si", 0.0878, 0.7267, 0.621], ["O", 0.1697, 0.243, 0.1857], ["La", 0.8237, 0.0031, 0.9674], ["La", 0.81, 0.7005, 0.4705], ["O", 0.0191, 0.7667, 0.9696], ["La", 0.1669, 0.702, 0.385], ["O", 0.0296, 0.3557, 0.8077], ["N", 0.143, 0.5905, 0.6126], ["La", 0.8204, 0.2097, 0.1953], ["O", 0.5121, 0.0549, 0.4933], ["O", 0.7794, 0.2939, 0.6881], ["O", 0.8147, 0.9838, 0.4886], ["O", 0.4581, 0.3573, 0.2349], ["La", 0.532, 0.4987, 0.9723], ["La", 0.9001, 0.7491, 0.1436], ["O", 0.9058, 0.5289, 0.0479], ["O", 0.1834, 0.9251, 0.366], ["N", 0.0022, 0.7651, 0.5057], ["Si", 0.5551, 0.0386, 0.1175], ["O", 0.4974, 0.6603, 0.0852], ["La", 0.6123, 0.7201, 0.2393], ["O", 0.2073, 0.8092, 0.6129], ["La", 0.9684, 0.4626, 0.6438], ["La", 0.0855, 0.4581, 0.1781], ["N", 0.2031, 0.4703, 0.3576], ["N", 0.391, 0.1014, 0.6878], ["O", 0.491, 0.0974, 0.2282], ["O", 0.4572, 0.8502, 0.7985], ["N", 0.493, 0.271, 0.5921], ["O", 0.7626, 0.8994, 0.8123], ["O", 0.2177, 0.8065, 0.8706], ["O", 0.6929, 0.064, 0.1298], ["O", 0.627, 0.6505, 0.8576], ["La", 0.2111, 0.7156, 0.063], ["O", 0.7943, 0.4961, 0.5198], ["La", 0.6177, 0.8564, 0.6654], ["La", 0.8365, 0.3568, 0.9027], ["O", 0.8814, 0.4004, 0.2346], ["La", 0.6536, 0.9707, 0.3689], ["N", 0.6485, 0.0921, 0.6744], ["La", 0.0932, 0.0893, 0.075], ["O", 0.0771, 0.0435, 0.5921], ["O", 0.7918, 0.8307, 0.3025], ["O", 0.731, 0.1724, 0.8732], ["La", 0.659, 0.5131, 0.6846], ["O", 0.5147, 0.6545, 0.6137], ["O", 0.6937, 0.2316, 0.3708], ["La", 0.3177, 0.9948, 0.8949], ["O", 0.837, 0.5158, 0.7793], ["N", 0.7645, 0.7338, 0.6471], ["O", 0.8822, 0.1091, 0.7254], ["N", 0.2372, 0.5137, 0.0757], ["Si", 0.078, 0.8264, 0.8583], ["N", 0.0219, 0.7588, 0.7445], ["N", 0.4128, 0.3328, 0.9565], ["La", 0.0838, 0.1817, 0.7443], ["O", 0.015, 0.2977, 0.5538], ["N", 0.7553, 0.5865, 0.2181], ["La", 0.3731, 0.5331, 0.2492], ["O", 0.272, 0.3135, 0.6911], ["O", 0.0724, 0.6657, 0.2118], ["La", 0.3441, 0.704, 0.7263], ["O", 0.7546, 0.8069, 0.0236], ["O", 0.3562, 0.6579, 0.466], ["La", 0.6973, 0.4425, 0.3599], ["O", 0.0443, 0.9619, 0.8546]]}, "run_times": ["r²SCAN and HSE06 on the channel in our DFT code, 2 runs (3 to 12 atoms): 8 to 30 s each on 16 vCPUs (AMD EPYC, Intel Xeon).", "melt, quench and vibrations of the glass with PET-MAD, 6 runs (98 atoms): 1,778 to 2,466 s each on 4 vCPUs (AMD EPYC).", "r²SCAN relaxation of the glass in our DFT code, 6 runs (98 atoms): 191 to 949 s each on 16 vCPUs (AMD EPYC, Intel Xeon).", "levels of the glass in our DFT code, once with HSE06 and twice with dielectric-dependent PBE0, 6 runs (98 atoms): 305 to 619 s each on 16 vCPUs (AMD EPYC, Intel Xeon).", "melt and quench of the film with PET-MAD, 16 runs (119 atoms): 1,715 to 2,528 s each on 4 vCPUs (AMD EPYC).", "relaxation of the sheet on the film with PET-MAD and D3, 16 runs (155 atoms): 353 to 693 s each on 4 vCPUs (AMD EPYC).", "r²SCAN+rVV10 relaxation of the stack in our DFT code, 15 runs (155 atoms): 92 to 484 s each on 16 vCPUs (AMD EPYC, Intel Xeon).", "r²SCAN+rVV10 relaxation of the stack in our DFT code, with no result as it stopped with an error, 2 runs: 396 to 508 s each on 16 vCPUs (AMD EPYC)."]}